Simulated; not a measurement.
{"material": "amorphous SiO₂/largely crystalline HfO₂ with an oxide layer of 75% Po and 25% Lu", "family": "dipole layers between amorphous silica and largely crystalline hafnia", "design": {"dopant": "Lu", "codopant": "Po", "share": 75}, "added_cations_1e14_per_cm2": {"Lu": 1.81, "Po": 5.44}, "method": "Learned potentials made this structure. NEP89 quenched the two films, and PET-MAD relaxed them, and then, with every mass set to 25 u, melted the middle of the stack at 5000 K, held it at 3200 K for 4.5 ps, cooled it to 1400 K in 9 ps and then to 100 K, and relaxed it. r²SCAN at 500 eV (PAW, Γ point, dipole correction) then relaxed it for up to 12 steps, towards 0.12 eV/Å. Atoms tagged 0 stayed where the potentials put them, and those tagged 2 moved as one body. The undoped stacks' and crystalline oxides' values were calculated beforehand in the DFT code, with the same PAW files. A threshold shift is the vacuum step of a blank, which is the same stack with a layer of HfO₂, less this stack's.", "check_against_measurements": "This method missed its check: for six elements, differences between mean shifts were 0.32 V off, where 0.25 was allowed and predicting no change gives 0.44. That supports a large change's direction, and not its size. The other quantities are unchecked. No measured shift was compared for Lu. No measured shift was compared for Po.", "limits": "There is no silicon channel, gate metal or fixed charge, and the layer was put at the interface by hand. The potentials have no explicit long-range electrostatics. PET-MAD's energies favour large dipoles more than r²SCAN's do, so it probably exaggerates differences between layers. The slab's free faces can set its gap. The melt's height is fixed by an assumed volume for each oxide, which the added thickness mostly repeats.", "note": "This is one small glass. Its step scatters from glass to glass by 0.6 to 1.2 V, depending on the layer, so only the mean of many is a prediction. A state's shares are as the DFT code divides it among the atoms, and another division would give other shares.", "zero_of_the_shifts": "The blank only adds HfO₂ to HfO₂, which should shift nothing, yet its vacuum step lies 0.26 ± 0.05 V from that of the stack with no layer, for an unknown cause. So the zero of these shifts is unsure by about that much, and those from the blank were mostly more negative than the measured ones.", "threshold_shift_of_all_cells_V": {"mean": -0.796, "standard_error": 0.071, "cells": 125, "mean_from_the_stack_with_no_layer": -0.527}, "r2SCAN": {"vacuum_step_hafnia_less_silica_eV": -0.662, "slab_gap_eV": 2.683, "highest_filled_state_shares": {"Si": 0.0, "O": 0.95, "Hf": 0.04, "Po": 0.0, "Lu": 0.0}, "lowest_empty_state_shares": {"Si": 0.0, "O": 0.45, "Hf": 0.03, "Po": 0.51, "Lu": 0.01}, "threshold_shift_V": -1.255, "largest_force_left_eV_per_angstrom": 0.095, "dopants": {"Lu": {"effective_coordination_number": 5.96, "oxygen_bond_angstrom": 2.251, "share_of_its_oxygens_on_Si": 0.18, "share_of_its_oxygens_on_Hf": 0.64}, "Po": {"effective_coordination_number": 3.51, "oxygen_bond_angstrom": 2.072, "share_of_its_oxygens_on_Si": 0.16, "share_of_its_oxygens_on_Hf": 0.63}}, "Si_O_Si_bridges": 45, "oxygens_on_one_Si": 6, "O_O_bonds": 0}, "structure_from_the_learned_potentials": {"cell_angstrom": [10.5, 10.5, 29.0], "elements": "Si Si O O Si O Si O O O O O Si O O O Si O O O O Si O O Si O O O O O Si O O O O O O Si O O Si O O O Si O O O O O O Si O Si O O O Si O Si Si O Si Si Si Si Si O Si O Si O O O O Hf O Hf O O Hf O O Hf Hf Hf O Hf Hf O Hf O O O O O O O O Hf Hf O O O Hf Hf O Hf O O O O O Hf O O Hf Hf O O O Hf O O O O O Hf O O O Hf Hf O O O O Hf Hf Hf O O O O O O Po O O O O O O Po Po Lu Po O O Po Lu O O Po O O O", "tags": "11101100101010010100111100111001100011101110011100100000011110100000011022212222111112112111122221212221221222112112221111211121112221221121212111111111111111111111111", "positions_angstrom": [[8.408, 6.724, 12.711], [9.48, 2.946, 11.408], [9.602, 8.152, 9.514], [8.092, 8.083, 7.564], [0.027, 2.029, 8.686], [5.644, 9.76, 13.48], [3.524, 4.917, 7.59], [3.116, 3.634, 6.645], [1.452, 9.462, 9.419], [4.098, 6.416, 5.098], [4.081, 3.172, 11.102], [0.769, 2.7, 5.669], [10.38, 9.593, 9.738], [2.774, 8.664, 6.068], [2.64, 6.227, 7.231], [7.571, 1.403, 9.57], [5.498, 5.743, 5.73], [10.484, 2.486, 10.227], [1.29, 6.825, 5.142], [4.812, 10.078, 5.662], [3.514, 8.289, 10.142], [4.475, 4.593, 10.389], [7.86, 6.348, 11.199], [3.468, 0.498, 10.513], [6.309, 0.128, 5.856], [5.06, 5.32, 7.237], [5.658, 8.072, 11.357], [4.11, 5.871, 11.285], [3.467, 4.605, 9.14], [6.863, 2.955, 7.299], [2.055, 2.389, 6.625], [5.117, 1.987, 9.001], [9.826, 7.523, 12.562], [10.346, 6.828, 7.483], [1.585, 2.335, 8.183], [8.13, 5.674, 8.577], [10.242, 9.894, 11.338], [7.318, 0.948, 11.119], [5.779, 1.338, 11.482], [6.619, 6.899, 5.674], [10.32, 9.084, 12.777], [10.047, 0.431, 8.775], [7.385, 7.864, 13.27], [3.594, 10.123, 8.097], [2.75, 7.057, 5.837], [8.515, 3.985, 10.637], [6.064, 4.685, 10.022], [7.455, 9.893, 11.496], [6.418, 1.572, 5.097], [9.166, 7.465, 5.242], [9.532, 9.832, 13.985], [3.431, 10.082, 6.491], [10.021, 4.987, 5.732], [7.791, 7.989, 5.957], [2.642, 0.963, 6.127], [6.151, 4.342, 5.123], [6.517, 0.387, 7.441], [4.161, 7.483, 11.397], [8.403, 1.794, 11.959], [3.017, 9.71, 9.546], [4.546, 1.733, 10.495], [9.66, 3.036, 7.652], [7.611, 5.184, 10.104], [9.029, 7.041, 8.404], [10.364, 6.546, 5.872], [6.956, 3.012, 5.666], [6.589, 1.735, 8.327], [8.534, 3.008, 5.27], [9.867, 3.431, 6.077], [5.219, 9.789, 17.43], [6.528, 8.914, 12.418], [7.341, 9.453, 5.404], [5.963, 7.469, 23.897], [8.355, 9.218, 21.89], [3.156, 0.468, 23.844], [2.04, 7.281, 14.421], [5.634, 2.219, 22.086], [9.772, 0.465, 22.375], [5.962, 0.469, 23.897], [3.106, 9.219, 21.888], [0.536, 0.822, 17.976], [7.476, 2.383, 18.232], [9.363, 0.586, 20.154], [3.286, 1.947, 19.581], [8.696, 2.507, 19.784], [7.107, 9.218, 23.474], [7.002, 7.753, 19.357], [6.723, 0.688, 17.427], [4.521, 7.468, 22.37], [9.738, 4.25, 20.282], [5.183, 9.159, 19.419], [5.961, 4.698, 15.61], [9.733, 0.956, 16.361], [5.634, 5.718, 22.085], [3.105, 2.22, 21.888], [0.714, 0.465, 23.9], [3.105, 5.722, 21.888], [4.515, 5.242, 18.08], [8.404, 3.969, 23.849], [0.572, 4.611, 18.691], [1.859, 5.716, 23.475], [5.963, 3.97, 23.899], [0.384, 9.217, 22.087], [1.686, 6.308, 19.139], [7.108, 5.718, 23.475], [1.858, 2.216, 23.475], [1.629, 0.434, 19.839], [7.108, 2.217, 23.476], [0.713, 3.966, 23.903], [3.154, 3.968, 23.843], [10.304, 2.63, 18.496], [4.351, 7.401, 20.237], [8.355, 2.219, 21.891], [5.862, 3.759, 18.685], [4.35, 0.32, 20.29], [3.155, 7.469, 23.846], [9.771, 7.466, 22.375], [4.522, 3.969, 22.371], [1.307, 10.024, 16.506], [7.26, 4.103, 20.078], [3.356, 6.23, 15.568], [3.418, 5.589, 19.703], [0.383, 5.716, 22.088], [6.707, 1.762, 15.641], [7.99, 7.113, 16.06], [9.474, 7.514, 20.279], [0.382, 2.217, 22.09], [8.218, 5.961, 19.643], [6.786, 10.425, 19.47], [2.453, 1.478, 17.728], [0.715, 7.466, 23.9], [1.86, 9.215, 23.474], [9.771, 3.966, 22.376], [10.455, 9.301, 18.521], [8.404, 7.469, 23.85], [8.404, 0.467, 23.848], [9.505, 5.75, 18.074], [8.493, 9.256, 19.526], [4.522, 0.47, 22.372], [3.249, 10.329, 16.707], [5.633, 9.219, 22.084], [8.146, 9.756, 17.482], [8.355, 5.72, 21.89], [10.259, 3.328, 12.73], [0.997, 4.62, 16.69], [7.029, 5.363, 17.96], [10.106, 1.871, 14.465], [8.953, 3.516, 15.407], [3.177, 9.039, 18.465], [1.355, 8.967, 13.278], [8.459, 5.512, 13.76], [3.507, 7.792, 12.828], [0.363, 7.43, 15.512], [7.099, 3.399, 14.535], [3.601, 10.084, 13.538], [9.743, 9.196, 16.053], [2.54, 4.292, 15.417], [1.425, 2.406, 14.95], [1.408, 5.33, 14.108], [1.63, 8.833, 19.8], [9.657, 5.692, 15.741], [4.914, 2.019, 18.26], [3.888, 0.878, 15.099], [6.126, 6.558, 16.613], [3.31, 8.862, 15.161], [2.239, 3.758, 19.464], [4.547, 3.808, 20.261]]}, "structure_after_r2SCAN": {"cell_angstrom": [10.5, 10.5, 29.0], "elements": "Si Si O O Si O Si O O O O O Si O O O Si O O O O Si O O Si O O O O O Si O O O O O O Si O O Si O O O Si O O O O O O Si O Si O O O Si O Si Si O Si Si Si Si Si O Si O Si O O O O Hf O Hf O O Hf O O Hf Hf Hf O Hf Hf O Hf O O O O O O O O Hf Hf O O O Hf Hf O Hf O O O O O Hf O O Hf Hf O O O Hf O O O O O Hf O O O Hf Hf O O O O Hf Hf Hf O O O O O O Po O O O O O O Po Po Lu Po O O Po Lu O O Po O O O", "tags": "11101100101010010100111100111001100011101110011100100000011110100000011022212222111112112111122221212221221222112112221111211121112221221121212111111111111111111111111", "positions_angstrom": [[8.553, 6.874, 12.648], [9.42, 2.974, 11.368], [9.612, 8.175, 9.496], [8.092, 8.083, 7.564], [0.025, 2.042, 8.678], [5.7, 9.798, 13.394], [3.524, 4.917, 7.59], [3.116, 3.634, 6.645], [1.452, 9.489, 9.436], [4.098, 6.416, 5.098], [4.11, 3.218, 11.115], [0.769, 2.7, 5.669], [10.37, 9.627, 9.708], [2.774, 8.664, 6.068], [2.64, 6.227, 7.231], [7.584, 1.418, 9.549], [5.498, 5.743, 5.73], [10.456, 2.521, 10.211], [1.29, 6.825, 5.142], [4.812, 10.078, 5.662], [3.558, 8.347, 10.114], [4.44, 4.658, 10.406], [8.028, 6.377, 11.166], [3.461, 0.556, 10.495], [6.309, 0.128, 5.856], [5.06, 5.32, 7.237], [5.707, 7.998, 11.321], [4.013, 5.919, 11.297], [3.453, 4.617, 9.141], [6.863, 2.955, 7.299], [2.055, 2.389, 6.625], [5.121, 2.026, 8.989], [9.941, 7.716, 12.543], [10.346, 6.828, 7.483], [1.585, 2.335, 8.183], [8.13, 5.674, 8.577], [10.212, 10.023, 11.278], [7.324, 0.963, 11.092], [5.783, 1.358, 11.456], [6.619, 6.899, 5.674], [10.4, 9.295, 12.746], [10.052, 0.449, 8.726], [7.456, 7.94, 13.191], [3.594, 10.123, 8.097], [2.75, 7.057, 5.837], [8.374, 3.929, 10.59], [6.023, 4.851, 10.067], [7.441, 9.889, 11.363], [6.418, 1.572, 5.097], [9.166, 7.465, 5.242], [9.618, 10.051, 13.944], [3.431, 10.082, 6.491], [10.021, 4.987, 5.732], [7.791, 7.989, 5.957], [2.642, 0.963, 6.127], [6.151, 4.342, 5.123], [6.517, 0.387, 7.441], [4.168, 7.53, 11.374], [8.41, 1.781, 11.948], [3.013, 9.752, 9.546], [4.552, 1.784, 10.48], [9.66, 3.036, 7.652], [7.604, 5.229, 10.102], [9.029, 7.041, 8.404], [10.364, 6.546, 5.872], [6.956, 3.012, 5.666], [6.589, 1.735, 8.327], [8.534, 3.008, 5.27], [9.867, 3.431, 6.077], [5.379, 10.256, 17.271], [6.55, 8.93, 12.332], [7.341, 9.453, 5.404], [6.13, 7.926, 23.727], [8.522, 9.675, 21.72], [3.322, 0.925, 23.675], [2.191, 7.559, 14.365], [5.801, 2.676, 21.916], [9.939, 0.922, 22.205], [6.13, 0.926, 23.727], [3.273, 9.676, 21.718], [0.679, 1.247, 17.917], [7.636, 2.813, 18.058], [9.553, 1.038, 19.928], [3.468, 2.413, 19.432], [8.854, 2.962, 19.606], [7.274, 9.675, 23.305], [7.145, 8.187, 19.247], [6.935, 1.091, 17.256], [4.688, 7.926, 22.2], [9.899, 4.703, 20.124], [5.348, 9.624, 19.264], [6.2, 5.054, 15.48], [9.769, 1.278, 16.364], [5.801, 6.175, 21.915], [3.272, 2.677, 21.718], [0.88, 0.922, 23.731], [3.272, 6.179, 21.718], [4.7, 5.705, 17.911], [8.57, 4.426, 23.679], [0.757, 5.066, 18.592], [2.026, 6.173, 23.305], [6.13, 4.427, 23.729], [0.551, 9.674, 21.917], [1.868, 6.783, 18.993], [7.275, 6.175, 23.306], [2.025, 2.673, 23.305], [1.793, 0.863, 19.728], [7.275, 2.674, 23.306], [0.88, 4.424, 23.733], [3.321, 4.425, 23.674], [10.477, 3.082, 18.35], [4.494, 7.872, 20.068], [8.522, 2.676, 21.721], [6.032, 4.204, 18.508], [4.514, 0.781, 20.119], [3.322, 7.926, 23.676], [9.938, 7.923, 22.206], [4.689, 4.426, 22.201], [1.436, 10.479, 16.375], [7.425, 4.539, 19.912], [3.514, 6.506, 15.479], [3.608, 6.053, 19.539], [0.55, 6.173, 21.919], [6.885, 2.116, 15.447], [8.199, 7.512, 15.919], [9.642, 7.946, 20.115], [0.55, 2.674, 21.92], [8.37, 6.405, 19.506], [6.957, 10.883, 19.324], [2.602, 1.91, 17.599], [0.882, 7.923, 23.73], [2.027, 9.672, 23.304], [9.938, 4.423, 22.206], [10.625, 9.695, 18.405], [8.571, 7.926, 23.68], [8.571, 0.924, 23.678], [9.678, 6.177, 17.939], [8.649, 9.681, 19.387], [4.69, 0.927, 22.202], [3.379, 10.77, 16.575], [5.8, 9.676, 21.915], [8.236, 10.043, 17.356], [8.522, 6.177, 21.72], [10.128, 3.496, 12.675], [1.187, 4.982, 16.59], [7.203, 5.824, 17.804], [10.189, 2.132, 14.487], [9.103, 3.806, 15.376], [3.324, 9.489, 18.317], [1.46, 9.253, 13.175], [8.628, 5.712, 13.744], [3.556, 7.946, 12.78], [0.531, 7.74, 15.462], [7.323, 3.773, 14.387], [3.718, 10.32, 13.462], [9.895, 9.488, 16.039], [2.684, 4.596, 15.307], [1.496, 2.74, 14.87], [1.576, 5.611, 13.972], [1.816, 9.264, 19.668], [9.817, 6.02, 15.7], [5.062, 2.487, 18.082], [4.003, 1.222, 14.884], [6.333, 6.946, 16.41], [3.434, 9.176, 15.1], [2.411, 4.219, 19.343], [4.728, 4.269, 20.088]]}, "run_times": ["melt and quench of 2 cells with the learned potential PET-MAD, 64 runs (167 atoms): 2,198 to 5,566 s each on 4 vCPUs (AMD EPYC, Intel Xeon).", "r²SCAN relaxation, 126 runs (167 atoms): 464 to 2,508 s each on 16 vCPUs (AMD EPYC, Intel Xeon).", "HSE06 single point, 4 runs (167 atoms): 649 to 1,400 s each on 16 vCPUs (AMD EPYC, Intel Xeon)."]}